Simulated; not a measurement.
{"formula": "Ba2YTaO6", "space_group": "Fm-3m", "property": "point defect", "of": {"defect": "O vacancy"}, "method": {"name": "DD-RSH-CAM supercell at one k-point, with the atoms held where r²SCAN left them after a search in PBEsol, and corrected for its size", "program": "VASP 6.6.1, with our DFT code for the band gap and the permittivities, and pydefect 0.10.1 for the correction", "known_error": "Seven anion vacancies' levels were 0.2 eV from measured ones on average."}, "notes": ["Charges from +2 to 0 were calculated, in a supercell of 60 atoms whose images lie 10.4 Å apart. There, at one mean-value k-point, away from Γ, VASP relaxed seven defect structures with PBEsol, and then, with r²SCAN, the best at each charge that the defect held. A relaxation stops, often at its first step in the second functional, once it is predicted to gain under 4 meV more in the first or 8 meV in the second, and that gain is counted. One that runs out of steps may have up to 50 meV left. The size correction (after Kumagai and Oba) uses a static permittivity of 44.", "The remaining notes are on the crystal's structure and ground state.", "In a wide-gap oxide of Ti, V, Nb, Ta, Mo or W, the gap in r²SCAN is typically 0 to 15% below the measured edge of absorption, by our tests."], "caution": "Some of these results are doubtful; see the notes after them.", "values": {"host_band_gap_eV": 6.22, "stable_charges": [2, 1, 0], "further_charges_may_be_stable": true, "transition_levels": [{"charges": "+2/+1", "above_valence_band_eV": 4.11, "below_conduction_band_eV": 2.11}, {"charges": "+1/0", "above_valence_band_eV": 4.98, "below_conduction_band_eV": 1.24}]}, "structure": {"cell": {"a": 8.458}, "sites": [["Ba", "8c", 0.25, 0.25, 0.25], ["Y", "4a", 0, 0, 0], ["Ta", "4b", 0.5, 0.5, 0.5], ["O", "24e", 0.2643, 0, 0]], "relaxed_in": "r²SCAN", "starting_structure": "a calculated one from the Materials Project"}, "ground_state": {"method": "r²SCAN", "program": "our DFT code", "energy_above_hull_meV_per_atom": 0, "magnetic_order": "none"}, "notes_on_the_results": {"notes": ["The perfect crystal gains by a distortion that a defect or a carrier set off in another calculation, so it is probably unstable at 0 K, and these numbers are for the undistorted form.", "VASP then ran DD-RSH-CAM on three of the defect's structures and on the perfect cell, with the atoms held. Those are the states that were stable in r²SCAN or might become so, and the hybrid hasn't tested any other charge. The valence-band top is the perfect cell's highest level, moved by r²SCAN's step from its k-point to the true top, and the gap of 6.2 eV is DD-RSH-CAM's by our DFT code. These values leave out spin–orbit coupling, which narrows the ground state's gap by 0.07 eV. DD-RSH-CAM's share of exact exchange falls from 100% at short range to 24% at long range, which is the inverse of the crystal's electronic permittivity, and is half way between at 0.3 Å. Where a band edge is made of d levels whose shell isn't full, DD-RSH-CAM's gap can be far too wide: by 1 to 3 eV in the monoxides from MnO to NiO (Liu et al., 2020, J. Phys.: Condens. Matter 32, 015502). In our tests it is 0.7 eV too wide in TiO₂, whose shell is empty, and in LiCoO₂, whose cobalt has no moment, it is 6.5 eV where HSE06 gives 4.2.", "As the Fermi level rises through the gap, the defect's charge goes from +2 to +1, then 0. (+2/+1) lies 4.11 eV above the valence-band top and 2.11 eV below the conduction-band bottom. (+1/0) lies 4.98 eV above the valence-band top and 1.24 eV below the conduction-band bottom. No negative state was found to be stable in the gap.", "Counting from the valence-band top, the study from r²SCAN's energies, in HSE06's gap of 5.0 eV, has (+2/+1) at 3.34 eV; (+1/0) at 4.19 eV. That puts (+2/+1) 1.63 eV and (+1/0) 0.77 eV below HSE06's conduction-band bottom.", "At a charge of +2, its nearest Ta (at first 1.99 Å away) moves about 0.15 Å outwards, and its nearest Y (at first 2.24 Å away) moves about 0.1 Å outwards. At a charge of +1, with one unpaired electron and 48% of the atoms' spin on one Y and one Ta, its nearest Ta (at first 1.99 Å away) moves about 0.05 Å outwards, and its nearest Y (at first 2.24 Å away) moves by under 0.05 Å on average. At a charge of 0, its nearest Ta (at first 1.99 Å away) moves by under 0.05 Å on average, and its nearest Y (at first 2.24 Å away) moves about 0.05 Å inwards.", "No run was made at a negative charge, since the search stops where PBEsol shows no level of the defect's own for more electrons, so such a state isn't ruled out.", "Another form of this crystal is 1 meV per atom lower, so this one may be unstable to a distortion that this supercell can't hold."]}, "run_times": {"this_property": ["Our DFT code, r²SCAN DFPT permittivity and Born charges with their ground state (10 atoms, 4×4×4 k-mesh, further k-points of its own for the field's response): 17 s on 4 vCPUs (AMD EPYC).", "Our DFT code, RPA@r²SCAN dielectric matrix at one q-point with its ground state (10 atoms, 4 k-points, 631 empty bands, 150 eV screening cutoff): 8 s on 16 vCPUs (AMD EPYC).", "Our DFT code, DD-RSH-CAM single point (10 atoms, 4×4×4 k-mesh): 16 s on 16 vCPUs (AMD EPYC).", "Our DFT code, HSE06 single point (10 atoms, 4×4×4 k-mesh): 15 s on 16 vCPUs (AMD EPYC).", "Our DFT code, r²SCAN single point with band energies (10 atoms, 5×5×5 k-mesh, bands at 4 k-points): 6 s on 4 vCPUs (AMD EPYC).", "Our DFT code, r²SCAN DFPT Γ-point phonons, permittivity and Born charges with their ground state (10 atoms, 4×4×4 k-mesh, further k-points of its own for the field's response): 40 s on 4 vCPUs (Intel Xeon).", "pydefect, finite-size charge corrections, 8 runs: 2 to 4 s each on 4 vCPUs (AMD EPYC), summing to 22 s.", "Its runs, timed or not, include those on the perfect crystal, and the semilocal search for the defect's structures."]}}